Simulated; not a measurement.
{"formula": "LaNi4Al", "space_group": "Cmmm", "property": "electric field gradients and quadrupole couplings", "method": {"name": "r²SCAN", "program": "our DFT code", "known_error": "In our tests on 74 crystals, 83 quadrupole couplings of various elements lay typically 10% from the measured ones, and within 25% four times in five, though small ones can be far off."}, "notes": ["The gradients are for atoms at rest. Vzz is the tensor's principal value of largest size. A coupling is the size of eQVzz/h, for the isotope's tabulated quadrupole moment Q (Stone, IAEA, INDC(NDS)-0833, 2021). A site's number counts its element's sites in the structure's order."], "caution": "Some of these results are doubtful; see the notes after them.", "structure": {"cell": {"a": 5.155, "b": 8.471, "c": 4.024}, "sites": [["La", "2a", 0, 0, 0], ["Ni", "4f", 0.25, 0.25, 0.5], ["Ni", "4i", 0, 0.3307, 0], ["Al", "2c", 0.5, 0, 0.5]], "relaxed_in": "r²SCAN", "starting_structure": "a calculated one from the Materials Project"}, "values": {"sites": {"La": {"Vzz_1e21_V_per_m2": 6.88, "asymmetry": 0.88, "isotope": "139La", "quadrupole_coupling_size_MHz": 34.3, "highest_NQR_line_MHz": 6.73}, "Ni1": {"Vzz_1e21_V_per_m2": 2.86, "asymmetry": 0.39, "isotope": "61Ni", "quadrupole_coupling_size_MHz": 11.2, "highest_NQR_line_MHz": 5.75}, "Ni2": {"Vzz_1e21_V_per_m2": -2.25, "asymmetry": 0.89, "isotope": "61Ni", "quadrupole_coupling_size_MHz": 8.82, "highest_NQR_line_MHz": 4.95}, "Al": {"Vzz_1e21_V_per_m2": 2.31, "asymmetry": 0.86, "Vzz_axis": "along a", "isotope": "27Al", "quadrupole_coupling_size_MHz": 8.2, "highest_NQR_line_MHz": 2.22}}}, "ground_state": {"method": "r²SCAN", "program": "our DFT code", "energy_above_hull_meV_per_atom": 0, "magnetic_order": "none"}, "notes_on_the_results": {"notes": ["By Löwdin's projections, Al's p orbital along the axis of Vzz holds 0.78 electrons, and the two across it 0.90 each on average. These counts move charge from anions to cations, so they compare only between sites with like neighbours, and to about 0.03 electron. In our tests an imbalance of under 0.2 electron followed the gradient poorly.", "The gradient at Ni1 and Ni2 is less sure than the known error says. In our repeats of gradients over 0.3 × 10²¹ V/m² that passed our other checks, our DFT code's and VASP's sizes differed by over a quarter at 17 of 48 sites of Ni and 12 of 44 of Ir, against 4% of all others.", "At La, Ni1 and Ni2, a coarser mesh of k-points may change the gradient by up to a quarter, or by 0.04 × 10²¹ V/m² where it is small.", "Where the asymmetry is near 1, Vzz's sign and axis say little.", "The remaining notes are on the crystal's structure and ground state.", "Learned potentials relaxed some other structures of this formula and put them higher, and DFT didn't calculate them, so one may still be lower."]}, "run_times": {"this_property": ["Our DFT code, r²SCAN single point with electric field gradients (6 atoms, 4,400 k-points): 26 s on 16 vCPUs (AMD EPYC).", "Our DFT code, r²SCAN single point with electric field gradients (6 atoms, 2,048 k-points): 52 s on 4 vCPUs (AMD EPYC).", "Our DFT code, r²SCAN single point (6 atoms, 960 k-points): 28 s on 4 vCPUs (AMD EPYC).", "Together these used 12 vCPU-minutes."]}}